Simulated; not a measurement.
{"material": "amorphous SiO₂/largely crystalline HfO₂ with an oxide layer of 75% P and 25% Sr", "family": "dipole layers between amorphous silica and largely crystalline hafnia", "design": {"dopant": "Sr", "codopant": "P", "share": 75}, "added_cations_1e14_per_cm2": {"P": 5.44, "Sr": 1.81}, "method": "Learned potentials made this structure. NEP89 quenched the two films, and PET-MAD relaxed them, and then, with every mass set to 25 u, melted the middle of the stack at 5000 K, held it at 3200 K for 4.5 ps, cooled it to 1400 K in 9 ps and then to 100 K, and relaxed it. r²SCAN at 500 eV (PAW, Γ point, dipole correction) then relaxed it for up to 12 steps, towards 0.12 eV/Å. Atoms tagged 0 stayed where the potentials put them, and those tagged 2 moved as one body. The undoped stacks' and crystalline oxides' values were calculated beforehand in the DFT code, with the same PAW files. A threshold shift is the vacuum step of a blank, which is the same stack with a layer of HfO₂, less this stack's. In trials with P alone, no chain of bonds joined the silica to the hafnia in 3 of 16 cells. The shift of such a cell is that of two separate faces with the oxide between them, and not of a bonded gate stack.", "check_against_measurements": "This method missed its check: for six elements, differences between mean shifts were 0.32 V off, where 0.25 was allowed and predicting no change gives 0.44. That supports a large change's direction, and not its size. The other quantities are unchecked. No measured shift was compared for P. Measured with Sr alone, in other stacks: the most negative of five caps of unknown dose (Kirsch et al., Applied Physics Letters, 2008), whose shifts were 0.25 to 0.6 V in size (Sivasubramani et al., VLSI Symposium 2007).", "limits": "There is no silicon channel, gate metal or fixed charge, and the layer was put at the interface by hand. The potentials have no explicit long-range electrostatics. PET-MAD's energies favour large dipoles more than r²SCAN's do, so it probably exaggerates differences between layers. The slab's free faces can set its gap. The melt's height is fixed by an assumed volume for each oxide, which the added thickness mostly repeats.", "note": "This is one small glass. Its step scatters from glass to glass by 0.6 to 1.2 V, depending on the layer, so only the mean of many is a prediction. A state's shares are as the DFT code divides it among the atoms, and another division would give other shares.", "zero_of_the_shifts": "The blank only adds HfO₂ to HfO₂, which should shift nothing, yet its vacuum step lies 0.26 ± 0.05 V from that of the stack with no layer, for an unknown cause. So the zero of these shifts is unsure by about that much, and those from the blank were mostly more negative than the measured ones.", "threshold_shift_of_all_cells_V": {"mean": -0.526, "standard_error": 0.096, "cells": 126, "mean_from_the_stack_with_no_layer": -0.262}, "r2SCAN": {"vacuum_step_hafnia_less_silica_eV": -0.915, "slab_gap_eV": 4.161, "highest_filled_state_shares": {"O": 0.95, "Si": 0.0, "Hf": 0.05, "P": 0.0, "Sr": 0.0}, "lowest_empty_state_shares": {"O": 0.39, "Si": 0.0, "Hf": 0.6, "P": 0.0, "Sr": 0.0}, "threshold_shift_V": -0.678, "largest_force_left_eV_per_angstrom": 0.637, "dopants": {"P": {"effective_coordination_number": 3.92, "oxygen_bond_angstrom": 1.536, "share_of_its_oxygens_on_Si": 0.25, "share_of_its_oxygens_on_Hf": 0.58}, "Sr": {"effective_coordination_number": 5.36, "oxygen_bond_angstrom": 2.525, "share_of_its_oxygens_on_Si": 0.0, "share_of_its_oxygens_on_Hf": 0.6}}, "Si_O_Si_bridges": 45, "oxygens_on_one_Si": 6, "O_O_bonds": 0}, "structure_from_the_learned_potentials": {"cell_angstrom": [10.5, 10.5, 30.0], "elements": "O O O Si O Si O Si O O O Si Si O Si O Si O O Si O O O Si Si O O O Si Si O Si O Si O Si O Si O Si O O Si O Si O O O O Si O O O O O O O O O O Si O Si O Si O O O O O Si O O O O O Hf O Hf Hf Hf Hf O O O O Hf O O Hf O O Hf O O Hf O O Hf O O O Hf O O O O Hf O Hf Hf O O O Hf O Hf O Hf O Hf O O Hf O O O O O O O O O O Hf Hf O Hf O Hf O O Hf O O P Sr P O O O P P P O O O O O O O O O O O O O Sr P", "tags": "0001011001011100000101101101110001101010100110110100101011000011010100011111211122112121222222122211211121212212221112121112222121121121221221121111111111111111111111111", "positions_angstrom": [[5.747, 2.725, 7.615], [1.735, 3.892, 5.647], [0.318, 4.396, 7.793], [6.353, 3.034, 9.112], [6.294, 5.914, 7.476], [2.778, 2.983, 14.445], [1.543, 3.782, 10.254], [0.259, 4.372, 6.166], [9.318, 0.576, 5.385], [8.038, 4.725, 11.78], [5.131, 6.697, 5.38], [9.768, 8.278, 11.262], [0.773, 4.884, 9.271], [0.784, 1.647, 11.697], [8.843, 1.992, 6.045], [10.344, 5.91, 5.763], [7.461, 5.685, 8.578], [9.013, 8.357, 6.025], [1.593, 8.544, 7.749], [6.778, 8.799, 10.916], [6.5, 4.325, 5.424], [5.717, 8.855, 9.688], [10.033, 9.664, 12.13], [5.953, 2.95, 6.026], [1.662, 7.853, 9.221], [6.529, 1.869, 15.976], [3.918, 0.04, 8.612], [9.898, 5.235, 10.054], [9.565, 5.284, 11.645], [4.279, 8.948, 8.966], [9.634, 3.344, 5.555], [9.035, 6.769, 6.227], [1.346, 0.962, 8.418], [1.26, 3.21, 11.779], [5.406, 3.759, 17.147], [6.416, 5.857, 5.846], [0.402, 8.296, 10.112], [2.049, 9.017, 6.266], [5.678, 3.811, 10.428], [10.226, 0.905, 8.448], [6.862, 6.204, 9.998], [4.352, 7.884, 7.718], [3.193, 3.701, 6.375], [1.678, 6.226, 9.12], [6.558, 5.038, 11.133], [0.735, 9.336, 5.409], [3.05, 8.387, 9.889], [6.368, 4.138, 14.87], [9.304, 1.963, 7.614], [8.025, 0.982, 10.673], [8.743, 6.346, 7.8], [9.842, 10.011, 7.722], [0.109, 4.236, 12.37], [4.4, 3.028, 5.462], [8.292, 8.273, 10.59], [3.531, 5.275, 6.856], [7.002, 1.695, 9.673], [2.535, 3.075, 12.828], [7.236, 1.981, 5.71], [2.794, 10.474, 6.374], [9.833, 9.723, 6.121], [7.792, 6.409, 5.272], [10.076, 0.788, 12.363], [8.69, 1.586, 12.03], [3.943, 6.858, 6.482], [9.45, 0.738, 9.87], [7.516, 4.09, 8.894], [9.861, 6.846, 12.087], [2.828, 7.73, 5.669], [3.059, 2.506, 7.497], [2.815, 0.906, 7.727], [7.103, 10.325, 11.29], [0.785, 8.026, 18.791], [3.942, 5.051, 19.104], [8.841, 3.457, 17.25], [5.72, 0.285, 21.402], [0.477, 5.642, 24.298], [6.981, 9.973, 19.556], [8.194, 1.618, 17.1], [0.453, 1.416, 20.654], [2.228, 8.306, 23.193], [7.476, 5.642, 24.298], [8.061, 7.745, 18.772], [10.182, 1.284, 16.403], [7.478, 6.895, 22.714], [5.705, 8.275, 20.943], [9.226, 8.306, 23.196], [5.658, 2.798, 20.954], [7.475, 4.171, 22.91], [5.723, 3.055, 23.2], [0.476, 9.421, 22.91], [9.225, 4.494, 24.725], [7.478, 0.39, 24.304], [7.474, 1.644, 22.722], [8.199, 9.965, 17.316], [0.476, 0.389, 24.304], [5.731, 9.743, 24.726], [2.226, 4.492, 24.728], [2.55, 9.041, 19.268], [2.564, 9.156, 17.264], [7.479, 9.423, 22.907], [5.776, 5.656, 20.72], [9.276, 3.984, 19.214], [2.031, 6.59, 16.23], [5.721, 1.687, 24.676], [9.409, 0.236, 20.491], [2.224, 6.935, 24.666], [2.13, 4.021, 19.279], [5.726, 6.937, 24.668], [3.975, 5.642, 24.296], [7.702, 1.164, 20.685], [3.973, 4.169, 22.908], [9.224, 9.741, 24.728], [9.228, 1.685, 24.676], [0.904, 8.213, 16.766], [9.256, 7.914, 21.122], [5.632, 3.992, 19.275], [2.224, 1.682, 24.679], [0.369, 6.74, 20.516], [5.724, 4.496, 24.722], [3.9, 6.471, 20.594], [3.828, 2.587, 19.046], [9.153, 2.765, 21.01], [2.224, 3.052, 23.203], [0.476, 6.894, 22.713], [3.976, 6.895, 22.713], [2.229, 9.74, 24.723], [9.211, 5.448, 20.779], [9.229, 6.935, 24.67], [0.352, 5.249, 18.983], [4.281, 2.692, 15.047], [0.476, 1.642, 22.721], [7.446, 4.978, 19.011], [0.475, 2.65, 19.109], [9.224, 3.054, 23.202], [3.891, 1.482, 20.62], [3.973, 1.643, 22.721], [5.729, 8.306, 23.194], [2.105, 5.481, 20.755], [3.978, 0.389, 24.304], [3.981, 9.422, 22.91], [9.376, 7.881, 16.668], [7.648, 6.621, 20.469], [0.476, 4.169, 22.911], [0.893, 9.846, 15.39], [5.723, 9.69, 20.311], [8.178, 5.556, 15.807], [1.519, 5.091, 16.067], [5.636, 5.687, 12.293], [2.246, 2.763, 21.093], [7.414, 6.724, 13.8], [5.667, 3.17, 15.758], [8.07, 8.427, 17.38], [0.547, 0.82, 15.264], [6.066, 8.12, 12.199], [10.21, 1.017, 13.975], [2.113, 0.305, 20.25], [2.34, 4.501, 14.857], [2.018, 4.24, 17.217], [6.869, 7.878, 16.626], [7.482, 2.113, 18.934], [1.821, 1.75, 15.073], [3.929, 7.631, 19.005], [4.913, 7.148, 14.206], [0.075, 5.162, 15.732], [4.442, 10.103, 19.54], [2.225, 8.017, 21.046], [4.476, 7.523, 16.534], [6.039, 6.919, 13.25]]}, "structure_after_r2SCAN": {"cell_angstrom": [10.5, 10.5, 30.0], "elements": "O O O Si O Si O Si O O O Si Si O Si O Si O O Si O O O Si Si O O O Si Si O Si O Si O Si O Si O Si O O Si O Si O O O O Si O O O O O O O O O O Si O Si O Si O O O O O Si O O O O O Hf O Hf Hf Hf Hf O O O O Hf O O Hf O O Hf O O Hf O O Hf O O O Hf O O O O Hf O Hf Hf O O O Hf O Hf O Hf O Hf O O Hf O O O O O O O O O O Hf Hf O Hf O Hf O O Hf O O P Sr P O O O P P P O O O O O O O O O O O O O Sr P", "tags": "0001011001011100000101101101110001101010100110110100101011000011010100011111211122112121222222122211211121212212221112121112222121121121221221121111111111111111111111111", "positions_angstrom": [[5.747, 2.725, 7.615], [1.735, 3.892, 5.647], [0.318, 4.396, 7.793], [6.319, 3.074, 9.113], [6.294, 5.914, 7.476], [2.482, 3.263, 14.486], [1.458, 3.852, 10.257], [0.259, 4.372, 6.166], [9.318, 0.576, 5.385], [7.947, 4.815, 11.784], [5.131, 6.697, 5.38], [9.743, 8.37, 11.269], [0.702, 4.942, 9.271], [0.711, 1.728, 11.682], [8.843, 1.992, 6.045], [10.344, 5.91, 5.763], [7.461, 5.685, 8.578], [9.013, 8.357, 6.025], [1.593, 8.544, 7.749], [6.766, 8.851, 10.85], [6.5, 4.325, 5.424], [5.756, 8.906, 9.589], [9.95, 9.765, 12.15], [5.953, 2.95, 6.026], [1.648, 7.899, 9.244], [6.224, 2.252, 15.955], [3.918, 0.04, 8.612], [9.815, 5.309, 10.034], [9.468, 5.376, 11.628], [4.282, 8.956, 8.95], [9.634, 3.344, 5.555], [9.035, 6.769, 6.227], [1.346, 0.962, 8.418], [1.142, 3.304, 11.777], [5.208, 4.253, 17.054], [6.416, 5.857, 5.846], [0.418, 8.401, 10.154], [2.049, 9.017, 6.266], [5.63, 3.872, 10.4], [10.226, 0.905, 8.448], [6.837, 6.242, 9.968], [4.352, 7.884, 7.718], [3.193, 3.701, 6.375], [1.611, 6.278, 9.134], [6.475, 5.115, 11.126], [0.735, 9.336, 5.409], [3.063, 8.397, 9.886], [6.15, 4.456, 14.751], [9.304, 1.963, 7.614], [7.982, 1.031, 10.63], [8.743, 6.346, 7.8], [9.842, 10.011, 7.722], [-0.029, 4.303, 12.353], [4.4, 3.028, 5.462], [8.285, 8.329, 10.551], [3.531, 5.275, 6.856], [6.934, 1.714, 9.648], [2.368, 3.263, 12.864], [7.236, 1.981, 5.71], [2.794, 10.474, 6.374], [9.833, 9.723, 6.121], [7.792, 6.409, 5.272], [9.982, 0.901, 12.354], [8.609, 1.698, 11.961], [3.943, 6.858, 6.482], [9.415, 0.758, 9.851], [7.516, 4.09, 8.894], [9.813, 6.927, 12.076], [2.828, 7.73, 5.669], [3.059, 2.506, 7.497], [2.815, 0.906, 7.727], [7.093, 10.363, 11.265], [0.548, 8.264, 18.624], [3.629, 5.455, 19.022], [8.665, 3.878, 17.035], [5.411, 0.703, 21.268], [0.197, 6.075, 24.154], [6.66, 10.462, 19.387], [7.972, 2.038, 16.962], [0.16, 1.797, 20.522], [1.948, 8.739, 23.05], [7.196, 6.075, 24.154], [7.715, 8.214, 18.618], [9.97, 1.538, 16.366], [7.197, 7.328, 22.571], [5.442, 8.719, 20.789], [8.946, 8.738, 23.053], [5.435, 3.205, 20.801], [7.194, 4.604, 22.767], [5.443, 3.488, 23.056], [0.195, 9.854, 22.767], [8.944, 4.927, 24.582], [7.197, 0.823, 24.16], [7.194, 2.077, 22.579], [7.855, 10.426, 17.172], [0.196, 0.822, 24.161], [5.45, 10.176, 24.582], [1.946, 4.925, 24.584], [2.246, 9.425, 19.083], [2.227, 9.458, 17.102], [7.199, 9.856, 22.763], [5.504, 6.094, 20.568], [8.975, 4.363, 19.093], [2.276, 6.894, 16.119], [5.441, 2.12, 24.533], [9.094, 0.651, 20.376], [1.944, 7.368, 24.522], [1.834, 4.421, 19.209], [5.446, 7.37, 24.524], [3.695, 6.075, 24.152], [7.401, 1.606, 20.558], [3.692, 4.602, 22.764], [8.944, 10.174, 24.585], [8.947, 2.118, 24.533], [0.654, 8.296, 16.607], [8.981, 8.32, 20.962], [5.348, 4.452, 19.164], [1.943, 2.115, 24.535], [0.094, 7.115, 20.395], [5.443, 4.93, 24.578], [3.607, 6.904, 20.456], [3.597, 2.994, 18.92], [8.87, 3.183, 20.895], [1.944, 3.485, 23.059], [0.196, 7.327, 22.569], [3.696, 7.328, 22.569], [1.948, 10.173, 24.58], [8.91, 5.849, 20.629], [8.948, 7.368, 24.526], [0.087, 5.599, 18.897], [3.982, 3.132, 15.095], [0.196, 2.075, 22.577], [7.184, 5.425, 18.824], [0.172, 3.026, 18.985], [8.944, 3.487, 23.058], [3.598, 1.877, 20.472], [3.693, 2.076, 22.577], [5.449, 8.739, 23.05], [1.823, 5.884, 20.678], [3.698, 0.822, 24.16], [3.7, 9.855, 22.766], [9.119, 8.368, 16.574], [7.374, 7.06, 20.317], [0.196, 4.602, 22.767], [0.621, 10.045, 15.301], [5.426, 10.129, 20.159], [7.91, 5.964, 15.849], [1.449, 5.58, 16.036], [5.517, 5.795, 12.235], [1.965, 3.155, 20.948], [7.305, 6.886, 13.699], [5.423, 3.58, 15.703], [7.802, 8.89, 17.231], [0.332, 1.027, 15.244], [5.953, 8.204, 12.077], [10.026, 1.266, 13.94], [1.814, 0.708, 20.062], [1.824, 4.751, 14.774], [1.757, 4.596, 17.131], [6.661, 8.318, 16.408], [7.36, 2.58, 18.79], [1.62, 1.96, 15.09], [3.67, 8.056, 18.861], [4.805, 7.332, 14.118], [0.064, 6.231, 15.93], [4.139, 10.511, 19.388], [1.949, 8.438, 20.892], [4.294, 8.242, 16.342], [5.918, 7.046, 13.171]]}, "run_times": ["melt and quench of 2 cells with the learned potential PET-MAD, 64 runs (169 atoms): 3,320 to 8,867 s each on 4 vCPUs (AMD EPYC).", "r²SCAN relaxation, 127 runs (169 atoms): 142 to 1,340 s each on 16 vCPUs (AMD EPYC, Intel Xeon).", "HSE06 single point, 4 runs (169 atoms): 420 to 1,516 s each on 16 vCPUs (AMD EPYC, Intel Xeon)."]}